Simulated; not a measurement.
{"formula": "Ca2PtZn2", "space_group": "C2/m", "property": "orbital make-up of the electronic states", "method": {"name": "r²SCAN, with Löwdin's projections of the states", "program": "our DFT code", "known_error": "In our tests on 61 crystals, our DFT code and VASP agreed within 0.05 eV on a centre and 1 point on a share nine times in ten, but another choice of orbitals often changes a share by 10 to 60% of itself, and typically moves a centre by 0.1 eV, or by 0.3 for an early metal's d and 0.7 for a metal's p."}, "notes": ["Our DFT code projects the states on free atoms' orbitals, made orthogonal by Löwdin's method, and our own script averages over energy, so counts and shares are approximate.", "A shell's centre is the mean energy of the middle 80% of its filled states, over all its element's atoms, and its marks are the means around their 10% and 90% points. Its count includes its share of the bonds, so a formally empty shell has one too.", "In our tests against measurement (in arXiv:1505.05245 and arXiv:2007.11150), r²SCAN put the d states of Zn and Cd 1.6 to 3.2 eV too high.", "Energies are from the Fermi level, and states are counted down to −12 eV, or −17 for Zn 3d. A shell may have gaps between its marks, so its centre is a mean and needn't be a level. Weight in a distant band can pull a mark far out, and the centre too.", "Densities of states are of both spins, and are converged to about 5%, except beside narrow peaks and in dips. Those at the Fermi level are averaged over about 0.1 eV, so beside a steep edge they take in its tail.", "The empty d shell of Ca is projected on for the shares, and not for the counts.", "The d shell of Ca is wide enough to take in part of the neighbours' states, so its weight at the Fermi level can be too high.", "These states are calculated without spin–orbit coupling, which would split Pt 5d."], "caution": "Some of these results are doubtful; see the notes after them.", "values": {"filled_shells": {"Pt 5d": {"electrons_per_atom": 9.5, "centre_eV": -3.23, "lower_mark_eV": -4.6, "upper_mark_eV": -2.3}, "Zn 3d": {"electrons_per_atom": 10.0, "centre_eV": -7.39, "lower_mark_eV": -7.7, "upper_mark_eV": -7.2}}, "states_at_the_fermi_level_per_eV_per_atom": 0.54, "mean_states_per_eV_per_atom_in_ranges_from_the_fermi_level": {"−1.5 to 0 eV": 0.37, "−0.3 to 0 eV": 0.49, "0 to 0.3 eV": 0.6, "0 to 1.5 eV": 0.6}, "shares_at_the_fermi_level_percent": {"Ca 3d": 37, "Pt 5d": 6, "the rest": 57}, "states_at_the_fermi_level_per_eV_per_atom_of_its_element": {"Ca 3d": 0.5, "Pt 5d": 0.16, "Zn 3d": 0.006}}, "structure": {"cell": {"a": 10.586, "b": 4.274, "c": 10.914, "beta": 114.3}, "sites": [["Ca", "4i", 0.0059, 0, 0.3378], ["Ca", "4i", 0.2013, 0, 0.1256], ["Pt", "4i", 0.2885, 0, 0.6688], ["Zn", "4i", 0.3367, 0, 0.4485], ["Zn", "4i", 0.4937, 0, 0.1128]], "relaxed_in": "r²SCAN", "starting_structure": "a calculated one from the Alexandria database"}, "ground_state": {"method": "r²SCAN", "program": "our DFT code", "energy_above_hull_meV_per_atom": 25, "magnetic_order": "none"}, "notes_on_the_results": {"notes": ["Within 1.5 eV of the Fermi level the density of states, per eV and atom and averaged over about 0.1 eV, is highest (0.73) at +0.90 eV. Within 1.5 eV of the Fermi level it is lowest (0.31) at −0.80 eV.", "The rest of the states lies in shells that aren't named, such as most elements' outer s, or in no orbital, as between the atoms. At the Fermi level it is so large that the named shells are a poor description. Most metals' empty p shells aren't projected on, so their neighbours' counts and shares take in part of that weight."]}, "run_times": {"this_property": ["Our DFT code, r²SCAN single point with density of states, 2 runs (10 atoms, 9×9×9 k-mesh, 17×17×17 k-mesh for the density of states): 81 s to 1.9 min each on 16 vCPUs (AMD EPYC).", "Of these, the runs added for the analysis of the shells (methods run: r²SCAN) used 22 vCPU-minutes.", "Of these, the runs added for the analysis of the Fermi level (methods run: r²SCAN) used 30 vCPU-minutes.", "A calculation may also rest on runs that weren't added for it."]}}